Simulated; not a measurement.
{"formula": "Cs2RbPdO2", "space_group": "Pnnm", "property": "magnetic ground state among collinear orders", "method": {"name": "r²SCAN+rVV10", "program": "dft", "known_error": "On insulators without a U in our tests, it told rightly whether a magnet has a net moment or is an antiferromagnet in 124 of 135, missed measured ordered moments by 0.4 μB on average, and gave an order to 9 of 22 that really have none. Its competing phases and elements may have used any of our builds. Put on one zero, their energies agreed within 0.13 meV per atom in nine of ten, but about one magnetic run in fifty ended in another state."}, "notes": ["The moments are spins alone, and a site's is that within a sphere whose radius is about 0.4 of its atom's shortest bond.", "Without a U, the gap in r²SCAN+rVV10 of a compound with moments on an open d shell can be several times too narrow."], "caution": "Some of these results are doubtful; see the notes after them.", "structure": {"cell": {"a": 6.235, "b": 11.362, "c": 4.507}, "sites": [["Cs", "4g", 0.3899, 0.2368, 0], ["Rb", "2a", 0, 0, 0], ["Pd", "2c", 0, 0.5, 0], ["O", "4g", 0.2515, 0.6016, 0]], "relaxed_in": "r²SCAN+rVV10", "starting_structure": "a calculated one from the Alexandria database"}, "values": {"magnetic_order": "antiferromagnetic", "kind_of_order_is_decided_in_this_method": true, "net_moment_μB_per_formula_unit": 0.0, "site_moments_μB": {"Pd": [0.45, -0.45], "O": [0.22, -0.22]}, "list_of_orders": [{"order": "the ground state's order (spins opposed in all of the Pd–Pd pairs at 4.51 Å, all at 6.23 Å and half at 6.86 Å)", "energy_meV_per_magnetic_atom": -2.4}, {"order": "spins opposed in all of the Pd–Pd pairs at 4.51 Å, none at 6.23 Å and half at 6.86 Å", "energy_meV_per_magnetic_atom": -1.5}, {"order": "parallel spins", "energy_meV_per_magnetic_atom": 0}, {"order": "spins opposed in none of the Pd–Pd pairs at 4.51 Å, none at 6.23 Å and half at 6.86 Å", "energy_meV_per_magnetic_atom": 0.3}]}, "ground_state": {"method": "r²SCAN+rVV10", "program": "dft", "energy_above_hull_meV_per_atom": 77}, "notes_on_the_results": {"notes": ["By their coarse meshes of k-points, the list's energies can be several meV off.", "Spins are opposed in all of the Pd–Pd pairs at 4.51 Å and in all at 6.23 Å. The spins form alternating (101) layers, 3.7 Å apart.", "This is the lowest state found from seven collinear starts. The list's distances and energies, per Pd, are from rougher runs with fewer k-points, on the structure relaxed from parallel spins. With the full k-points, and relaxed only where that promised a gain, this state lies 2.4 meV per Pd below parallel spins. Relaxing this order promised next to no gain, so its structure is the one to which the parallel start relaxed. The list leaves out further states, from +0.5 up."]}}